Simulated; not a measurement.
{"material": "ZnO with Sr on 8.33% of the cation sites, stress-free", "wanted": "its permittivity, stiffness and piezoelectric constants", "series": ["ZnO with 4 X on cation sites, in a cell of 48 formula units, stress-free: the element X changes", "ZnO with n Sr on cation sites, in a cell of 48 formula units, stress-free: the number n changes"], "method": "Plane-wave PAW DFT in our DFT code, at 0 K, in a neutral periodic cell of 48 formula units, Zn44Sr4O48, with a smooth cutoff centred at 570 eV (510 in HSE06). Structures were searched with the learned potential PET-MAD, and relaxed on the forces of r²SCAN+rVV10. The cations are in one fixed quasi-random arrangement. The cell's a and c are relaxed, and it keeps its hexagonal shape. Values in r²SCAN, PBEsol, LDA and HSE06 are each relaxed again in that functional, on its own lattice. Gaps are between the last filled and the first empty level on four k-points that include Γ, after a search for lower electronic states. Optical permittivities and Born charges are by perturbation theory, on k-points that our DFT code refines. The ions' harmonic response, the stiffness and the Berry phases are by finite differences on a shifted 2×2×2 k-mesh, and in HSE06 on those four points.", "definitions": "Permittivities are relative and at fixed strain, stiffnesses are at fixed field, and piezoelectric constants are the proper ones. All are those of one domain, with no part from moving walls, hopping defects or a change of phase. Axis 3 is c, from a cation to the anion that it bonds along c, and the tensors are averaged about it. d33f = e33/C33 and e31f = e31 − e33·C13/C33 are a clamped film's, kt² = e33²/(e33² + ε₀·ε33·C33), and the sound speed is the longitudinal one at open circuit. The effective polar frequency is that at which one vibration with all the Born charges' strength would give the ions' part of the permittivity. The shifts are means along axis 3, for a field or a strain along it, and linearity is tested only there. Coordinations are Hoppe's effective ones.", "known_errors": ["Mean errors of r²SCAN+rVV10 against measurements at room temperature, with marks that were set beforehand: undoped wurtzites' stiffness, 5% on 15 values (mark 10%); undoped wurtzites' piezoelectric constants, 17% on 6 values (mark 20%); undoped wurtzites' static permittivity, 8% on 5 values (mark 15%); d33 in wurtzite alloys other than AlScN, 57% on 4 values (mark 30%), which misses; their gain in d33, 37% on 6 changes with doping (mark 50%); wurtzites' optical permittivity, 12% on 11 values (mark 10%) and 37% on 5 changes with doping (mark 50%), which misses.", "For ZnO and its alloys alone, the sizes were off by these amounts: static permittivity +12 to +18% (2 values); constants e +9 to +43% (3 values); constants d +71 to +122% (2 values); stiffness −19 to +14% (5 values); optical permittivity +13 to +20% (7 values).", "Most alloys' measured values are films' or resonators', and laboratories differ by up to about half, so that error may not all be the method's. Strained films, GaN's piezoelectric constants and hosts other than AlN, GaN and ZnO weren't checked against measurements.", "Against denser k-meshes, in three alloys, the semilocal permittivities, stiffnesses and e33 moved by 0.2% at most, and the shears' e by under 2%.", "In 8 polar cells VASP, along our DFT code's patterns of shifts, differed on average by 12.6% in the ions' part of ε33, 1.2% in e33 and 0.3% in C33.", "In 12 nitride alloys, the standard deviation between two or three quasi-random arrangements was 0 to 8% in e33, 1 to 12% in d33f and 0 to 5% in ε33."], "phases": {"wurtzite": {"static_permittivity_33": {"r²SCAN+rVV10": 9.79, "r²SCAN": 9.94, "PBEsol": 10.92, "LDA": 10.24, "HSE06": 9.43}, "static_permittivity_11": {"r²SCAN+rVV10": 8.85, "r²SCAN": 8.96, "PBEsol": 9.91, "LDA": 9.33, "HSE06": 8.36}, "optical_permittivity_33": {"r²SCAN+rVV10": 4.31, "r²SCAN": 4.27, "PBEsol": 5.02, "LDA": 4.87, "HSE06": 3.73}, "optical_permittivity_11": {"r²SCAN+rVV10": 4.26, "r²SCAN": 4.22, "PBEsol": 4.95, "LDA": 4.81, "HSE06": 3.69}, "e33_C_per_m2": {"r²SCAN+rVV10": 1.37, "r²SCAN": 1.31, "PBEsol": 1.29, "LDA": 1.36, "HSE06": 1.22}, "e31_C_per_m2": {"r²SCAN+rVV10": -0.65, "r²SCAN": -0.61, "PBEsol": -0.61, "LDA": -0.65, "HSE06": -0.55}, "e15_C_per_m2": {"r²SCAN+rVV10": -0.51, "r²SCAN": -0.48, "PBEsol": -0.47, "LDA": -0.51, "HSE06": -0.42}, "d33_pm_per_V": {"r²SCAN+rVV10": 16.3, "r²SCAN": 14.8, "PBEsol": 15.0, "LDA": 15.0, "HSE06": 12.7}, "d31_pm_per_V": {"r²SCAN+rVV10": -7.9, "r²SCAN": -7.2, "PBEsol": -7.3, "LDA": -7.4, "HSE06": -6.0}, "d15_pm_per_V": {"r²SCAN+rVV10": -15.4, "r²SCAN": -13.8, "PBEsol": -14.2, "LDA": -14.7, "HSE06": -10.7}, "d33f_pm_per_V": {"r²SCAN+rVV10": 7.13, "r²SCAN": 6.85, "PBEsol": 6.91, "LDA": 6.64, "HSE06": 6.42}, "e31f_C_per_m2": {"r²SCAN+rVV10": -1.44, "r²SCAN": -1.34, "PBEsol": -1.32, "LDA": -1.43, "HSE06": -1.19}, "thickness_coupling_kt2_percent": {"r²SCAN+rVV10": 10.1, "r²SCAN": 9.2, "PBEsol": 8.4, "LDA": 9.0, "HSE06": 8.6}, "C33_GPa": {"r²SCAN+rVV10": 192, "r²SCAN": 191, "PBEsol": 187, "LDA": 205, "HSE06": 190}, "C11_GPa": {"r²SCAN+rVV10": 189, "r²SCAN": 188, "PBEsol": 183, "LDA": 199, "HSE06": 191}, "C12_GPa": {"r²SCAN+rVV10": 123, "r²SCAN": 118, "PBEsol": 114, "LDA": 128, "HSE06": 112}, "C13_GPa": {"r²SCAN+rVV10": 111, "r²SCAN": 106, "PBEsol": 103, "LDA": 117, "HSE06": 99}, "C44_GPa": {"r²SCAN+rVV10": 33, "r²SCAN": 35, "PBEsol": 33, "LDA": 35, "HSE06": 39}, "sound_speed_along_c_km_per_s": {"r²SCAN+rVV10": 6.15, "r²SCAN": 6.13, "PBEsol": 6.02, "LDA": 6.21, "HSE06": 6.12}, "gap_eV": {"r²SCAN+rVV10": 1.39, "r²SCAN": 1.44, "PBEsol": 0.92, "LDA": 1.0, "HSE06": 2.68}, "lattice_constants_A": {"r²SCAN+rVV10": [3.286, 5.242], "r²SCAN": [3.297, 5.259], "PBEsol": [3.289, 5.257], "LDA": [3.247, 5.195], "HSE06": [3.31, 5.27]}, "what_explains_them_in_r²SCAN+rVV10": {"c_over_a": 1.595, "mean_u": 0.3827, "least_and_most_buckling_of_a_column_A": [0.42, 0.68], "volume_per_cation_site_A3": 24.51, "density_g_per_cm3": 5.639, "by_element": {"Zn": {"coordination": 4.0, "bond_A": 1.973, "bader_charge_e": 1.28, "born_charge_11_33_e": [2.07, 2.12], "shift_against_O_pm_per_MV_per_cm": 0.33, "shift_against_O_pm_per_percent_of_strain": 1.21}, "Sr": {"coordination": 4.1, "bond_A": 2.341, "bader_charge_e": 1.55, "born_charge_11_33_e": [2.4, 2.46], "shift_against_O_pm_per_MV_per_cm": 0.48, "shift_against_O_pm_per_percent_of_strain": 3.59}, "O": {"coordination": 3.8, "bond_A": 1.979, "bader_charge_e": -1.3, "born_charge_11_33_e": [-2.1, -2.15]}}, "largest_shear_stress_that_the_held_shape_leaves_GPa": 0.3, "effective_polar_frequency_11_33_per_cm": [387, 362], "ions'_part_of_the_permittivity_33": {"linear": 5.48, "between fields of ±1 MV/cm": 5.48}, "with_the_ions_clamped": {"e33_C_per_m2": -0.64, "C33_GPa": 286}, "ions'_part_of_e33_C_per_m2": {"linear": 2.01, "between strains of ±0.5%": 2.01}}}}, "changes": {"from": "ZnO, stress-free", "the wurtzite phase's static permittivity along c": {"r²SCAN+rVV10": 0.27, "r²SCAN": 0.29, "PBEsol": 0.06, "LDA": 0.13, "HSE06": 0.39, "methods_agree_on_the_sign": "yes"}, "the wurtzite phase's e33, in C/m²": {"r²SCAN+rVV10": 0.04, "r²SCAN": 0.05, "PBEsol": 0.04, "LDA": 0.04, "HSE06": 0.06, "methods_agree_on_the_sign": "yes"}, "the wurtzite phase's d33 with its plane clamped, in pm/V": {"r²SCAN+rVV10": 1.18, "r²SCAN": 1.14, "PBEsol": 1.16, "LDA": 1.13, "HSE06": 1.12, "methods_agree_on_the_sign": "yes"}, "the wurtzite phase's thickness coupling kt², in %": {"r²SCAN+rVV10": 1.5, "r²SCAN": 1.4, "PBEsol": 1.5, "LDA": 1.5, "HSE06": 1.5, "methods_agree_on_the_sign": "yes"}, "the wurtzite phase's C33, in GPa": {"r²SCAN+rVV10": -31, "r²SCAN": -30, "PBEsol": -30, "LDA": -34, "HSE06": -29, "methods_agree_on_the_sign": "yes"}}, "r²SCAN+rVV10_structure_of_the_wurtzite_phase": {"cell_A": [[9.858, 0.0, 0.0], [0.0, 11.383, 0.0], [0.0, 0.0, 10.484]], "fractional_positions": {"Zn": "0.9985 0.0043 0.9988; 0.1645 0.2504 0.9956; 0.0032 0.1697 0.2531; 0.1556 0.4158 0.2420; 0.9920 0.9991 0.5009; 0.1569 0.2524 0.5032; 0.9993 0.1676 0.7480; 0.1616 0.4180 0.7583; 0.9969 0.5015 0.9993; 0.1636 0.7489 0.9986; 0.0027 0.6680 0.2507; 0.1581 0.9160 0.2404; 0.9893 0.4979 0.5025; 0.1550 0.7548 0.4999; 0.0019 0.6626 0.7483; 0.1591 0.9142 0.7594; 0.3318 0.0004 0.0041; 0.5014 0.2444 0.0093; 0.3268 0.1755 0.2454; 0.5091 0.4069 0.2464; 0.5091 0.2430 0.4911; 0.3279 0.1567 0.7553; 0.3297 0.5038 0.0179; 0.4956 0.7526 0.9873; 0.3277 0.6825 0.2475; 0.5020 0.9243 0.2376; 0.5068 0.7546 0.5138; 0.3249 0.6711 0.7535; 0.5014 0.9177 0.7573; 0.6702 0.0024 0.9975; 0.8335 0.2488 0.0000; 0.6736 0.1631 0.2497; 0.8387 0.4095 0.2518; 0.6776 0.9942 0.4983; 0.8329 0.2472 0.4999; 0.6691 0.1544 0.7465; 0.8411 0.4121 0.7529; 0.6709 0.4981 0.0038; 0.8402 0.7545 0.9931; 0.8426 0.9239 0.2485; 0.6800 0.4969 0.5089; 0.8378 0.7500 0.5096; 0.6731 0.6700 0.7526; 0.8379 0.9175 0.7501", "Sr": "0.3368 0.9984 0.4889; 0.4992 0.4036 0.7561; 0.3273 0.5040 0.4739; 0.6650 0.6771 0.2520", "O": "0.0016 0.0096 0.1856; 0.1626 0.2528 0.1831; 0.9974 0.1627 0.4426; 0.1295 0.4042 0.4262; 0.0011 0.0022 0.6906; 0.1683 0.2508 0.6945; 0.9992 0.1687 0.9365; 0.1672 0.4190 0.9487; 0.9945 0.5040 0.1874; 0.1615 0.7510 0.1854; 0.9966 0.6616 0.4412; 0.1362 0.9091 0.4259; 0.0002 0.4978 0.6911; 0.1612 0.7535 0.6895; 0.0011 0.6648 0.9363; 0.1645 0.9171 0.9485; 0.3284 0.0060 0.1987; 0.5036 0.2406 0.1956; 0.3284 0.1985 0.4304; 0.5314 0.4053 0.4387; 0.3282 0.9905 0.7141; 0.4973 0.2104 0.6756; 0.3336 0.1680 0.9446; 0.4958 0.4159 0.9788; 0.3338 0.5040 0.2137; 0.4733 0.7677 0.1702; 0.3343 0.7075 0.4347; 0.5348 0.9022 0.4221; 0.3109 0.5109 0.6971; 0.4989 0.7496 0.7033; 0.3292 0.6644 0.9430; 0.5012 0.9228 0.9448; 0.6733 0.0001 0.1853; 0.8369 0.2460 0.1888; 0.6741 0.1576 0.4382; 0.8333 0.4098 0.4398; 0.6690 0.9899 0.6882; 0.8303 0.2471 0.6906; 0.6661 0.1690 0.9367; 0.8343 0.4141 0.9411; 0.6740 0.4814 0.1883; 0.8612 0.7665 0.1779; 0.6695 0.6641 0.4754; 0.8367 0.9094 0.4373; 0.6905 0.5079 0.6956; 0.8397 0.7526 0.6979; 0.6686 0.6672 0.9478; 0.8349 0.9210 0.9374"}}, "run_times": ["one phase's search with PET-MAD, and its r²SCAN+rVV10 relaxations in our DFT code, 2 runs (96 atoms): 91 to 130 s each on 8 vCPUs (AMD EPYC).", "r²SCAN+rVV10 relaxations and responses to fields and strains, for 1 phase, in our DFT code (96 atoms): 3,942 s on 16 vCPUs (AMD EPYC).", "the phases relaxed again in r²SCAN, in our DFT code, with steps from PET-MAD (96 atoms): 56 s on 8 vCPUs (Intel Xeon).", "r²SCAN relaxations and responses to fields and strains, for 1 phase, in our DFT code (96 atoms): 5,273 s on 16 vCPUs (AMD EPYC 9755).", "the phases relaxed again in PBEsol, in our DFT code, with steps from PET-MAD (96 atoms): 48 s on 8 vCPUs (Intel Xeon).", "PBEsol relaxations and responses to fields and strains, for 1 phase, in our DFT code (96 atoms): 68 s on one H100.", "the phases relaxed again in LDA, in our DFT code, with steps from PET-MAD (96 atoms): 64 s on 8 vCPUs (Intel Xeon).", "LDA relaxations and responses to fields and strains, for 1 phase, in our DFT code (96 atoms): 5,149 s on 16 vCPUs (Intel Xeon 6975P-C).", "HSE06 relaxations and responses to fields and strains, for 1 phase, in our DFT code (96 atoms): 25,661 s on 16 vCPUs (Intel Xeon)."]}